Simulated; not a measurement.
{"formula": "NaBiZn2F8", "space_group": "Cmmm", "property": "band gap", "method": {"name": "HSE06, without phonons or spin–orbit coupling, but for the values that name the coupling", "program": "dft", "known_error": "In our tests on 56 compounds of Tl, Pb or Bi, HSE06 without spin–orbit coupling missed the measured gap by 0.5 eV on average, and was usually too wide."}, "notes": ["HSE06's band edges were sought on its k-mesh, at points where the ground state's bands lie at or near their edges, and where its own levels pointed to a narrower gap. So a place that symmetry doesn't fix is usually taken from those bands, and is only rough.", "The change that spin–orbit coupling makes to the gap is from HSE06 made self-consistent with it.", "In our tests on 16 gaps under 4 eV, HSE06 with the coupling was 0.2 eV narrower than measured on average, and it can be 1 eV narrower in an ionic crystal.", "Coordinates of k are in the reciprocal axes of the conventional cell."], "values": {"band_gap_eV": 5.84, "gap_type": "indirect", "valence_top_at": "near k = (0, 0.67, 0.5)", "conduction_bottom_at": "zone-boundary point k = (0.5, 0.5, 0)", "least_direct_gap_eV": 6.17, "least_direct_gap_at": "zone-boundary point k = (0.5, 0.5, 0)", "band_gap_with_spin_orbit_eV": 5.13, "least_direct_gap_with_spin_orbit_eV": 5.31}, "structure": {"cell": {"a": 7.029, "b": 7.126, "c": 6.615}, "sites": [["Na", "2a", 0, 0, 0], ["Bi", "2d", 0, 0, 0.5], ["Zn", "4l", 0, 0.5, 0.2311], ["F", "4i", 0, 0.3164, 0], ["F", "4j", 0, 0.3213, 0.5], ["F", "8o", 0.2181, 0, 0.2515]], "relaxed_in": "r²SCAN", "starting_structure": "a calculated one from the Alexandria database"}, "ground_state": {"method": "r²SCAN", "program": "dft", "energy_above_hull_meV_per_atom": 69, "band_gap_eV": 4.72, "band_gap_with_spin_orbit_eV": 4.07, "magnetic_order": "none"}, "run_times": {"this_property": ["HSE06 single point with band energies, 2 runs (12 atoms, 32 k-points): 14 s (bands at 2 k-points) and 16 s (bands at 1 k-point) on 16 vCPUs (Intel Xeon).", "HSE06+SOC single point with band energies (12 atoms, 32 k-points, bands at 1 k-point): 47 s on 16 vCPUs (Intel Xeon).", "Together these used 21 vCPU-minutes."]}}